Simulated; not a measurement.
{"formula": "Rb2AuH", "space_group": "Cmcm", "property": "relaxed structure and formation energy", "method": {"name": "r²SCAN+rVV10", "program": "our DFT code"}, "notes": ["A learned potential took the relaxation's first steps, and DFT finished it. No distortion of lower symmetry was looked for, except any that an order of spins or orbitals brings, so the crystal may be unstable against one.", "The values with spin–orbit coupling rest on a further run, with no atom moved. All the others leave it out. In our tests on six compounds, our DFT code and VASP differed by 0.01 eV per atom on average in the coupling's effect on the formation energy.", "The hull is built from a list of measured and predicted phases of these elements, in the same method. Most of those were relaxed by a learned potential and then loosely by DFT, which in a few left the potential's cell as it was.", "In our tests the cohesive energies of 22 transition metals missed by 0.4 eV per atom on average, and a compound carries its elements' errors in proportion.", "The formation energy leaves out zero-point energy, which matters with so much hydrogen.", "A label such as Rb1 counts that element's sites, in the structure's order.", "The formation energy is relative to bcc Rb, fcc Au and H₂ molecules.", "Our list of phases has no other structure of this formula, so none was compared."], "caution": "Some of these results are doubtful; see the notes after them.", "structure": {"cell": {"a": 4.561, "b": 24.246, "c": 4.61}, "sites": [["Rb", "4c", 0, 0.074, 0.25], ["Rb", "4c", 0, 0.3108, 0.25], ["Au", "4c", 0, 0.4643, 0.25], ["H", "4c", 0, 0.1926, 0.25]], "relaxed_in": "r²SCAN+rVV10", "before_relaxation": {"source": "a calculated one from the Alexandria database", "space_group": "Cmcm", "cell": {"a": 4.669, "b": 24.46, "c": 4.71}, "sites": [["Rb", "4c", 0, 0.0748, 0.25], ["Rb", "4c", 0, 0.3096, 0.25], ["Au", "4c", 0, 0.4628, 0.25], ["H", "4c", 0, 0.1932, 0.25]]}}, "values": {"formation_energy_eV_per_atom": -0.24, "energy_above_hull_meV_per_atom": 30, "cohesive_energy_eV_per_atom": 2.19, "band_gap_eV": 0.53, "gap_is_direct": true, "least_direct_gap_eV": 0.53, "density_g_per_cm3": 4.81, "volume_Å3_per_atom": 31.86, "magnetic_order": "none", "formation_energy_with_spin_orbit_eV_per_atom": -0.219, "band_gap_with_spin_orbit_eV": 0.56, "least_direct_gap_with_spin_orbit_eV": 0.56, "dimensions_of_bonding": 3, "is_polar": false, "nearest_neighbours_Å": {"Rb–H": 2.87, "Au–Au": 2.88}, "neighbours": {"Rb1": "1 H at 2.87 Å and 6 Au (4 at 3.37 and 2 at 3.50 Å)", "Rb2": "5 H (1 at 2.87 and 4 at 3.24 Å) and 1 Au at 3.72 Å", "Au": "2 Au at 2.88 Å (106° apart) and 7 Rb (4 at 3.37, 2 at 3.50 and 1 at 3.72 Å)", "H": "6 Rb (2 at 2.87 and 4 at 3.24 Å) [HRb₆ octahedron, uneven bonds]"}, "lowest_mixture_of_other_formulas": [{"formula": "RbAu", "space_group": "Cmcm", "share_of_atoms": 0.5, "formation_energy_eV_per_atom": -0.26, "structure_is_from": "Alexandria"}, {"formula": "RbH", "space_group": "Fm-3m", "share_of_atoms": 0.5, "formation_energy_eV_per_atom": -0.279, "structure_is_from": "the Materials Project"}], "energy_above_that_mixture_meV_per_atom": 30}, "notes_on_the_results": {"notes": ["With a gap as narrow as this crystal's, r²SCAN+rVV10 can put the wrong valley lowest, as it does in Ge.", "The RbAu in the mixture lies 20 meV per atom below a measured form, which is in space group Pm-3m (COD 1517938).", "The relaxed crystal is itself among the listed phases, one from Alexandria.", "No moments survive from a start with parallel spins.", "The band gap is direct, at a point near k = (0.51, 0, 0). Here k is in the reciprocal axes of the conventional cell.", "At its size, the gap in r²SCAN+rVV10 is typically 20 to 40% too narrow, by our tests, and can be under half the real one."], "on_the_method": {"known_error": "On compounds with a large volume per atom in our tests, it missed measured formation enthalpies by 0.06 eV per atom and volumes by 1.7% on average. Its competing phases and elements may have used any of our builds. Put on one zero, their energies agreed within 0.13 meV per atom in nine of ten, but about one magnetic run in fifty ended in another state."}}, "run_times": {"relaxation_and_ground_state": ["The learned potential PET-MAD, first guess at the structure, which DFT may not use (8 atoms): 11 s on 4 vCPUs (Intel Xeon).", "Our DFT code, r²SCAN+rVV10 single point, 3 runs (8 atoms): from 10 s (60 k-points) to 29 s (160 k-points) on 4 vCPUs (Intel Xeon), summing to 54 s.", "Our DFT code, r²SCAN+rVV10 relaxation (8 atoms, 80 k-points, 5 steps): 6 s on 16 vCPUs (AMD EPYC).", "Our DFT code, r²SCAN+rVV10 single point with band energies (8 atoms, 100 k-points, bands at 96 k-points): 6 s on 16 vCPUs (AMD EPYC).", "Our DFT code, r²SCAN+rVV10 single point with band energies (8 atoms, 100 k-points, bands at 8 k-points): 19 s on 4 vCPUs (Intel Xeon).", "Our DFT code, r²SCAN+rVV10+SOC single point with band energies (8 atoms, 60 k-points, bands at 13 k-points): 6 s on 16 vCPUs (AMD EPYC).", "Together these used 10 vCPU-minutes."]}}